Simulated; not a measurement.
{"formula": "Ba2PdSi3", "space_group": "Fmmm", "property": "orbital make-up of the electronic states", "method": {"name": "r²SCAN, with Löwdin's projections of the states", "program": "our DFT code", "known_error": "In our tests on 61 crystals, our DFT code and VASP agreed within 0.05 eV on a centre and 1 point on a share nine times in ten, but another choice of orbitals often changes a share by 10 to 60% of itself, and typically moves a centre by 0.1 eV, or by 0.3 for an early metal's d and 0.7 for a metal's p."}, "notes": ["Our DFT code projects the states on free atoms' orbitals, made orthogonal by Löwdin's method, and our own script averages over energy, so counts and shares are approximate.", "A shell's centre is the mean energy of the middle 80% of its filled states, over all its element's atoms, and its marks are the means around their 10% and 90% points. Its count includes its share of the bonds, so a formally empty shell has one too.", "Energies are from the Fermi level, and states are counted down to −12 eV, or −17 for Ba 5p and Si 3p. A shell may have gaps between its marks, so its centre is a mean and needn't be a level. Weight in a distant band can pull a mark far out, and the centre too.", "Densities of states are of both spins, and are converged to about 5%, except beside narrow peaks and in dips. Those at the Fermi level are averaged over about 0.1 eV, so beside a steep edge they take in its tail.", "The rest of the states lies in shells that aren't named, such as most elements' outer s, or in no orbital, as between the atoms. Most metals' empty p shells aren't projected on, so their neighbours' counts and shares take in part of that weight.", "The empty d shell of Ba is projected on for the shares, and not for the counts.", "The d shell of Ba is wide enough to take in part of the neighbours' states, so its weight at the Fermi level can be too high.", "These states are calculated without spin–orbit coupling, which would split Ba 5p."], "values": {"filled_shells": {"Ba 5p": {"electrons_per_atom": 6.0, "centre_eV": -13.41, "lower_mark_eV": -13.8, "upper_mark_eV": -12.6}, "Pd 4d": {"electrons_per_atom": 9.4, "centre_eV": -2.98, "lower_mark_eV": -4.1, "upper_mark_eV": -1.6}, "Si 3p": {"electrons_per_atom": 3.3, "centre_eV": -2.5, "lower_mark_eV": -7.0, "upper_mark_eV": -0.4}}, "states_at_the_fermi_level_per_eV_per_atom": 0.58, "mean_states_per_eV_per_atom_in_ranges_from_the_fermi_level": {"−1.5 to 0 eV": 0.62, "−0.3 to 0 eV": 0.57, "0 to 0.3 eV": 0.44, "0 to 1.5 eV": 0.37}, "shares_at_the_fermi_level_percent": {"Si 3p": 50, "Ba 5d": 32, "Pd 4d": 10, "the rest": 8}, "states_at_the_fermi_level_per_eV_per_atom_of_its_element": {"Ba 5d": 0.56, "Pd 4d": 0.34, "Si 3p": 0.59}}, "structure": {"cell": {"a": 8.462, "b": 9.975, "c": 14.617}, "sites": [["Ba", "8f", 0.25, 0.25, 0.25], ["Ba", "8h", 0, 0.2465, 0], ["Pd", "8i", 0, 0, 0.1669], ["Si", "8i", 0, 0, 0.3352], ["Si", "16n", 0.2466, 0, 0.4176]], "relaxed_in": "r²SCAN", "starting_structure": "a calculated one from the Open Quantum Materials Database"}, "ground_state": {"method": "r²SCAN", "program": "our DFT code", "energy_above_hull_meV_per_atom": 0, "magnetic_order": "none"}, "notes_on_the_results": {"notes": ["Within 1.5 eV of the Fermi level the density of states, per eV and atom and averaged over about 0.1 eV, is highest (0.81) at the lower end of that range. Within 1.5 eV of the Fermi level it is lowest (0.16) at +0.45 eV."]}, "run_times": {"this_property": ["Our DFT code, r²SCAN single point with density of states, 2 runs (12 atoms, 6×6×6 k-mesh, 11×11×11 k-mesh for the density of states): 27 to 32 s each on 16 vCPUs (AMD EPYC).", "Of these, the runs added for the analysis of the shells (methods run: r²SCAN) used 7.2 vCPU-minutes.", "Of these, the runs added for the analysis of the Fermi level (methods run: r²SCAN) used 8.5 vCPU-minutes.", "A calculation may also rest on runs that weren't added for it."]}}